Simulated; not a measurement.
{"formula": "Sr5InGa5", "space_group": "P-6m2", "property": "optical response and colour of a metal", "method": {"name": "r²SCAN", "program": "dft", "known_error": "In our tests on 21 metals, its reflectance near 633 nm missed the measured one by 4 percentage points in the median, but by 19 to 28 in copper, TiN and AuAl₂, and in an earlier test by 38 in VN."}, "notes": ["The spectrum is that of independent particles, without local fields or spin–orbit coupling. The free electrons' damping isn't calculated, but taken as 0.1 eV. The transitions between bands are smeared by 0.1 eV, and their lifetimes, which would smooth peaks and dips, are left out.", "A reflectance is a flat surface's at normal incidence, and the colour is that of its mirror reflection in daylight. They and ε are means over polarisations. The film is free-standing and has that mean ε, and the sunlight is AM1.5G. The sphere is far smaller than the wavelength, and a value for a range is a mean over photon energy.", "The lowest plasmon is taken as the first energy at which ε₁ rises through zero with an ε₂ under 2, or under 5 if that zero is sharp. The strongest peak of energy loss can lie far higher. Over 8 eV ε₁ often grazes zero, so the plasmon can be many eV wide, and another zero could have counted. Its energy hasn't been tested against measurement."], "structure": {"cell": {"a": 5.81, "c": 10.538}, "sites": [["Sr", "1a", 0, 0, 0], ["Sr", "2h", "1/3", "2/3", 0.3314], ["Sr", "2i", "2/3", "1/3", 0.1981], ["In", "1c", "1/3", "2/3", 0], ["Ga", "2g", 0, 0, 0.3119], ["Ga", "3k", 0.8228, 0.1772, 0.5]], "relaxed_in": "r²SCAN", "starting_structure": "a calculated one from the Alexandria database"}, "values": {"unscreened_plasma_energy_of_free_electrons_eV": 2.58, "least_unscreened_plasma_energy_over_polarisations_eV": 2.51, "polarisation_of_plasmon_and_onset": "none, as they are those of the mean ε", "lowest_plasmon_eV": 11.21, "interband_onset_eV": null, "reflectance_percent": {"450 nm": 51, "550 nm": 56, "633 nm": 53, "650 nm": 54}, "permittivity_at_633_nm": {"ε1": -2.0, "ε2": 17}, "interband_ε2": {"0.5 eV": 50, "0.75 eV": 31, "1 eV": 30, "1.25 eV": 26, "1.5 eV": 22, "2 eV": 17, "3 eV": 9.8, "5 eV": 5.1}, "plasmonic_quality_−ε1/ε2_at_633_nm": 0.12, "colour_CIELAB": {"L*": 79, "a*": -2, "b*": 3, "C*": 3}, "sunlight_absorbed_by_an_opaque_piece_percent": 44, "daylight_through_a_10_nm_film_percent": 27, "width_of_hyperbolic_range_eV": 0.0, "absorption_of_a_small_sphere_in_water_um2_per_um3": {"400 to 700 nm": 20, "700 to 1350 nm": 5.8}, "mean_interband_ε2_from_800_to_2500_nm": 30}, "ground_state": {"method": "r²SCAN", "program": "dft", "energy_above_hull_meV_per_atom": 49, "magnetic_order": "none"}, "notes_on_the_results": {"notes": ["The free electrons' plasma energy is 2.58 eV (2.5 across c and 2.7 along c). The mean ε₁ first rises through zero at 0.77 eV, but with an ε₂ of 32 that is too damped to count as a plasmon. The lowest zero that is sharp, or has little loss, is the plasmon at 11.21 eV.", "The mean ε₂ of the transitions between bands is already over 1 at 0.3 eV, the lowest energy that is looked at, so no onset is given. A clear window, in which it stays under 1 just above the plasmon, is looked for only where the plasmon lies under 5 eV.", "At 633 nm, by axis, ε is −4.2 + 19i across c and 2.4 + 14i along c. Depending on the polarisation, it reflects 57% across c and 45% along c, a contrast of 12 points.", "The absorption of a small sphere of it in water has no strong, clear peak between 0.5 and 5 eV, but rises to 104 μm² per μm³ by 5 eV. The sphere's plasmon needs ε₁ near −3.5 and a small ε₂.", "From 1.11 eV to 1.50 eV, ε₁ is negative for one polarisation and positive for another, and that is the widest of several such stretches. But to count as hyperbolic it has to be larger in size than ε₂ in both, and no such range is 0.05 eV wide. Within that stretch it comes nearest at 1.15 eV, where ε is 2.8 + 30i across c and −3.1 + 30i along c."]}, "run_times": {"this_property": ["r²SCAN single point with independent-particle optics (11 atoms, 256 k-points, 174 bands, k·p interpolation between the k-points): 2.4 min on 4 vCPUs (AMD EPYC)."]}}